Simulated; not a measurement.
{"formula": "PdSiTe3", "space_group": "C2/m", "property": "electronic permittivity and Born charges", "method": {"name": "HSE06 perturbation theory, with the ions held, on the structure from r²SCAN+rVV10", "program": "dft", "known_error": "In our tests of HSE06 on 19 crystals without moments, the electronic permittivity was typically 2% from the measured one, and at worst 35% too low."}, "notes": ["The indices and the reflectance, at normal incidence, hold well below the gap and above the vibrations, and the polarisability is by Clausius and Mossotti's relation. A single permittivity is a mean over directions, and the single index and the reflectance follow from the mean electronic permittivity. The principal indices are listed lowest first, and the birefringence is their spread.", "Tensors have x along a and y in the plane of a and b, and a Born tensor is that of the atom at its site's listed position, with a row for each direction of the field. An element's sites are numbered in the structure's order.", "The structure's stability wasn't tested in HSE06.", "The values leave out spin–orbit coupling.", "The remaining notes are on the crystal's structure and ground state.", "Without spin–orbit coupling, a narrow gap in r²SCAN+rVV10 of a compound of Sb, Te, Hg or Tl can be too wide as well as too narrow."], "caution": "Some of these results are doubtful; see the notes after them.", "values": {"electronic_permittivity": 10.2, "refractive_index": 3.2, "principal_refractive_indices": [2.784, 3.104, 3.651], "birefringence": 0.867, "reflectance_below_the_gap": 0.274, "electronic_polarisability_Å3_per_formula_unit": 26.8, "electronic_permittivity_tensor": [[7.8, 0, 0.31], [0, 13.3, 0], [0.31, 0, 9.58]], "born_charges_e": [{"site": "Pd", "mean": 0.3, "tensor": [[-0.32, 0, -0.03], [0, 1.35, 0], [0.14, 0, -0.14]]}, {"site": "Si", "mean": 1.92, "tensor": [[1.54, 0, -0.07], [0, 2.13, 0], [-0.11, 0, 2.11]]}, {"site": "Te1", "mean": -1.22, "tensor": [[-0.36, 0, -0.16], [0, -2.32, 0], [-0.14, 0, -0.99]]}, {"site": "Te2", "mean": -0.55, "tensor": [[-0.16, 0, 0.32], [0, -0.8, 0], [0.36, 0, -0.68]]}, {"site": "Te3", "mean": -0.45, "tensor": [[-0.7, 0, -0.05], [0, -0.37, 0], [-0.25, 0, -0.29]]}]}, "structure": {"cell": {"a": 15.757, "b": 3.89, "c": 10.029, "beta": 104.39}, "sites": [["Pd", "4i", 0.1143, 0, 0.4699], ["Si", "4i", 0.4118, 0, 0.1977], ["Te", "4i", 0.131, 0, 0.9677], ["Te", "4i", 0.3143, 0, 0.3628], ["Te", "4i", 0.424, 0, 0.7095]], "relaxed_in": "r²SCAN+rVV10", "starting_structure": "a guess, made by putting other elements into a structure that a learned potential had relaxed, and scaling its cell"}, "ground_state": {"method": "r²SCAN+rVV10", "program": "dft", "energy_above_hull_meV_per_atom": 75, "magnetic_order": "none"}, "notes_on_the_results": {"notes": ["Those differ slightly, which adds to the error of any difference between the runs, and can by itself fail a check.", "The field's first k-mesh was too coarse, so HSE06's response is from a finer one.", "Where the gap without exact exchange is narrow or closed, as it is here, HSE06's electronic permittivity can be far off.", "The remaining notes are on the crystal's structure and ground state.", "The crystal's relaxation moved far from the starting structure."]}, "run_times": {"this_property": ["HSE06 single point (10 atoms, 36 k-points): 30 s on 16 vCPUs (Intel Xeon).", "HSE06 DFPT permittivity and Born charges with their ground state (10 atoms, 36 k-points): 10 min on 32 vCPUs (AMD EPYC).", "r²SCAN DFPT permittivity and Born charges with their ground state (10 atoms, 36 k-points): 2.1 min on 16 vCPUs (Intel Xeon).", "r²SCAN DFPT permittivity and Born charges with their ground state (10 atoms, 96 k-points, further k-points of its own for the field's response): 1.9 min on 16 vCPUs (Intel Xeon).", "HSE06 DFPT permittivity and Born charges with their ground state (10 atoms, 144 k-points, further k-points of its own for the field's response): 11 min on 32 vCPUs (Intel Xeon).", "Together these used 12 vCPU-hours."]}}